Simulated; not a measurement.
{"formula": "Sr2Rh2Ge", "space_group": "C2/c", "property": "orbital make-up of the electronic states", "method": {"name": "r²SCAN, with Löwdin's projections of the states", "program": "our DFT code", "known_error": "In our tests on 61 crystals, our DFT code and VASP agreed within 0.05 eV on a centre and 1 point on a share nine times in ten, but another choice of orbitals often changes a share by 10 to 60% of itself, and typically moves a centre by 0.1 eV, or by 0.3 for an early metal's d and 0.7 for a metal's p."}, "notes": ["Our DFT code projects the states on free atoms' orbitals, made orthogonal by Löwdin's method, and our own script averages over energy, so counts and shares are approximate.", "A shell's centre is the mean energy of the middle 80% of its filled states, over all its element's atoms, and its marks are the means around their 10% and 90% points. Its count includes its share of the bonds, so a formally empty shell has one too.", "Energies are from the Fermi level, and states are counted down to −12 eV, or −17 for Ge 4s and Ge 4p. A shell may have gaps between its marks, so its centre is a mean and needn't be a level. Weight in a distant band can pull a mark far out, and the centre too.", "Densities of states are of both spins, and are converged to about 5%, except beside narrow peaks and in dips. Those at the Fermi level are averaged over about 0.1 eV, so beside a steep edge they take in its tail.", "The rest of the states lies in shells that aren't named, such as most elements' outer s, or in no orbital, as between the atoms. Most metals' empty p shells aren't projected on, so their neighbours' counts and shares take in part of that weight.", "The empty d shell of Sr is projected on for the shares, and not for the counts.", "The d shell of Sr is wide enough to take in part of the neighbours' states, so its weight at the Fermi level can be too high."], "caution": "The crystal's structure or ground state is in some doubt; see the notes after the results.", "values": {"filled_shells": {"Rh 4d": {"electrons_per_atom": 8.7, "centre_eV": -1.99, "lower_mark_eV": -3.5, "upper_mark_eV": -0.9}, "Ge 4s": {"electrons_per_atom": 1.6, "centre_eV": -8.81, "lower_mark_eV": -9.3, "upper_mark_eV": -4.0}, "Ge 4p": {"electrons_per_atom": 3.0, "centre_eV": -3.11, "lower_mark_eV": -4.2, "upper_mark_eV": -0.6}}, "states_at_the_fermi_level_per_eV_per_atom": 0.6, "mean_states_per_eV_per_atom_in_ranges_from_the_fermi_level": {"−1.5 to 0 eV": 0.77, "−0.3 to 0 eV": 0.46, "0 to 0.3 eV": 0.6, "0 to 1.5 eV": 0.45}, "shares_at_the_fermi_level_percent": {"Rh 4d": 41, "Ge 4p": 25, "Sr 4d": 21, "Ge 4s": 2, "the rest": 12}, "states_at_the_fermi_level_per_eV_per_atom_of_its_element": {"Sr 4d": 0.32, "Rh 4d": 0.61, "Ge 4s": 0.046, "Ge 4p": 0.74}}, "structure": {"cell": {"a": 10.144, "b": 5.99, "c": 7.683, "beta": 102.04}, "sites": [["Sr", "8f", 0.1476, 0.1312, 0.1432], ["Rh", "8f", 0.1276, 0.3665, 0.508], ["Ge", "4e", 0, 0.5848, 0.25]], "relaxed_in": "r²SCAN", "starting_structure": "a calculated one from the Open Quantum Materials Database"}, "ground_state": {"method": "r²SCAN", "program": "our DFT code", "energy_above_hull_meV_per_atom": 15, "magnetic_order": "none"}, "notes_on_the_results": {"notes": ["Within 1.5 eV of the Fermi level the density of states, per eV and atom and averaged over about 0.1 eV, is highest (1.87) at the lower end of that range. Within 1.5 eV of the Fermi level it is lowest (0.11) at +0.45 eV.", "The remaining notes are on the crystal's structure and ground state.", "The crystal lies 15 meV per atom above another structure of this formula, one built by analogy with a form of Ca₂Pd₂Ge, in space group Fdd2."]}, "run_times": {"this_property": ["Our DFT code, r²SCAN single point with density of states, 2 runs (10 atoms, 245 k-points, 1,521-point k-mesh for the density of states): 38 to 46 s each on 16 vCPUs (AMD EPYC).", "Of these, the runs added for the analysis of the shells (methods run: r²SCAN) used 10 vCPU-minutes.", "Of these, the runs added for the analysis of the Fermi level (methods run: r²SCAN) used 12 vCPU-minutes.", "A calculation may also rest on runs that weren't added for it."]}}